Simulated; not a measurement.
{"formula": "Sc2MgGa", "space_group": "P4/mmm", "property": "relaxed structure and formation energy", "method": {"name": "r²SCAN", "program": "dft", "known_error": "On alloys and other crystals with few anions or none in our tests, it missed measured formation enthalpies by 0.05 eV per atom and volumes by 1.5% on average. Its competing phases and elements may have used any of our builds. Put on one zero, their energies agreed within 0.13 meV per atom in nine of ten, but about one magnetic run in fifty ended in another state."}, "notes": ["A learned potential took the relaxation's first steps, and DFT finished it. No distortion of lower symmetry was looked for, except any that an order of spins or orbitals brings, so the crystal may be unstable against one.", "The hull is built from a list of measured and predicted phases of these elements, in the same method. Most of those were relaxed by a learned potential and then loosely by DFT, which in a few left the potential's cell as it was.", "In our tests the cohesive energies of 22 transition metals missed by 0.4 eV per atom on average, and a compound carries its elements' errors in proportion.", "The states at the Fermi level are averaged over about 0.1 eV.", "The formation energy is relative to hcp Sc (ferromagnetic in r²SCAN, unlike the real metal; the moments lower that metal by about 40 meV per Sc atom), hcp Mg and α-Ga."], "structure": {"cell": {"a": 3.461, "c": 6.906}, "sites": [["Sc", "2g", 0, 0, 0.2683], ["Mg", "1c", 0.5, 0.5, 0], ["Ga", "1d", 0.5, 0.5, 0.5]], "relaxed_in": "r²SCAN", "before_relaxation": {"source": "a calculated one from the Alexandria database", "space_group": "P4/mmm", "cell": {"a": 3.463, "c": 6.945}, "sites": [["Sc", "2g", 0, 0, 0.2678], ["Mg", "1c", 0.5, 0.5, 0], ["Ga", "1d", 0.5, 0.5, 0.5]]}}, "values": {"formation_energy_eV_per_atom": -0.363, "energy_above_hull_meV_per_atom": 52, "cohesive_energy_eV_per_atom": 3.51, "band_gap_eV": 0.0, "states_at_fermi_level_per_eV_per_atom": 0.59, "unenhanced_sommerfeld_coefficient_mJ_per_K2_per_mol_of_atoms": 1.4, "density_g_per_cm3": 3.69, "volume_Å3_per_atom": 20.68, "magnetic_order": "none", "dimensions_of_bonding": 3, "is_polar": false, "nearest_neighbours_Å": {"Sc–Ga": 2.92, "Sc–Mg": 3.07}, "neighbours": {"Sc": "4 Ga at 2.92 Å, 4 Mg at 3.07 Å and 5 Sc (1 at 3.20 and 4 at 3.46 Å)", "Mg": "8 Sc at 3.07 Å, 2 Ga at 3.45 Å and 4 Mg at 3.46 Å", "Ga": "8 Sc at 2.92 Å, 2 Mg at 3.45 Å and 4 Ga at 3.46 Å"}, "lowest_mixture_of_other_formulas": [{"formula": "Sc3Ga2", "space_group": "I4/mcm", "share_of_atoms": 0.625, "formation_energy_eV_per_atom": -0.643, "structure_is_from": "the Materials Project"}, {"formula": "ScMg3", "space_group": "P6_3/mmc", "share_of_atoms": 0.25, "formation_energy_eV_per_atom": -0.033, "structure_is_from": "the Materials Project"}, {"formula": "ScMg", "space_group": "Pm-3m", "share_of_atoms": 0.125, "formation_energy_eV_per_atom": -0.039, "structure_is_from": "the Materials Project"}], "energy_above_that_mixture_meV_per_atom": 52}, "notes_on_the_results": {"notes": ["Another structure of this formula, one from the Materials Project in space group Fm-3m, lies 5 meV per atom below the crystal, which counts as a tie, and its volume is about 2% smaller.", "No lower state came from starting with parallel or opposed spins."]}, "run_times": {"relaxation_and_ground_state": ["The learned potential PET-MAD, first guess at the structure, which DFT may not use (4 atoms): 13 s on 4 vCPUs (AMD EPYC).", "r²SCAN single point, 11 runs: from 3 s (4 atoms, 384 k-points, light settings) to 7 s (8 atoms, 196 k-points, spin-polarised, light settings) on 4 vCPUs (AMD EPYC), summing to 54 s.", "r²SCAN relaxation (4 atoms, 486 k-points, 5 steps): 6 s on 4 vCPUs (AMD EPYC).", "r²SCAN relaxation (4 atoms, 2,560 k-points, 5 steps): 11 s on 16 vCPUs (Intel Xeon).", "r²SCAN single point with band energies (4 atoms, 512 k-points, bands at 234 k-points): 5 s on 4 vCPUs (AMD EPYC).", "Together these used 8.1 vCPU-minutes."]}}